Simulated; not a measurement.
{"formula": "K2Ce(NO3)6", "space_group": "P2_1/c", "property": "point defect", "of": {"defect": "O vacancy", "site_is_one_of": [["O", "4e", 0.0171, 0.1449, 0.1604], ["O", "4e", 0.0453, 0.715, 0.122], ["O", "4e", 0.1493, 0.6054, 0.8406], ["O", "4e", 0.1729, 0.7044, 0.9865], ["O", "4e", 0.2418, 0.224, 0.5928], ["O", "4e", 0.2886, 0.0855, 0.9927], ["O", "4e", 0.2976, 0.6133, 0.6748], ["O", "4e", 0.3145, 0.6087, 0.2547], ["O", "4e", 0.4517, 0.1428, 0.5549]]}, "method": {"name": "r²SCAN supercell at one k-point, searched from several starting structures in PBEsol, corrected for its size, and set against HSE06's band edges", "program": "VASP 6.6.1, with our DFT code for the band edges and the permittivity, and pydefect 0.10.1 for the correction", "known_error": "Seven anion vacancies' levels were 0.6 eV from measured ones on average; formation energies were 0.5 eV off for Schottky and Frenkel pairs, nearly all in halides, and a like calculation of neutral oxygen vacancies was 0.8 eV off."}, "notes": ["The remaining notes are on the crystal's structure and ground state.", "The gap in r²SCAN is typically 20 to 30% too narrow, by our tests."], "caution": "Some of these results are doubtful; see the notes after them.", "structure": {"cell": {"a": 8.348, "b": 6.717, "c": 14.871, "beta": 122.29}, "sites": [["K", "4e", 0.3882, 0.2174, 0.3407], ["Ce", "2a", 0, 0, 0], ["N", "4e", 0.1042, 0.7163, 0.8872], ["N", "4e", 0.221, 0.7316, 0.1864], ["N", "4e", 0.3319, 0.2442, 0.0479], ["O", "4e", 0.0171, 0.1449, 0.1604], ["O", "4e", 0.0453, 0.715, 0.122], ["O", "4e", 0.1493, 0.6054, 0.8406], ["O", "4e", 0.1729, 0.7044, 0.9865], ["O", "4e", 0.2418, 0.224, 0.5928], ["O", "4e", 0.2886, 0.0855, 0.9927], ["O", "4e", 0.2976, 0.6133, 0.6748], ["O", "4e", 0.3145, 0.6087, 0.2547], ["O", "4e", 0.4517, 0.1428, 0.5549]], "relaxed_in": "r²SCAN", "starting_structure": "a measured one from the Crystallography Open Database"}, "values": {"stable_charges": null, "transition_levels": null, "formation_energy_with_fermi_level_at_valence_band_top_eV": null, "formation_energy_with_fermi_level_in_mid_gap_eV": null}, "ground_state": {"method": "r²SCAN", "program": "our DFT code", "energy_above_hull_meV_per_atom": 0, "magnetic_order": "none"}, "notes_on_the_results": {"notes": ["Charges from +2 to 0 were calculated, in a supercell of 108 atoms whose images lie 10.7 Å apart. There, at one mean-value k-point, away from Γ, VASP relaxed six defect structures with PBEsol, and then, with r²SCAN, the best at each charge that the defect held. A relaxation stops, often at its first step in the second functional, once it is predicted to gain under 4 meV more in the first or 8 meV in the second, and that gain is counted. One that runs out of steps may have up to 50 meV left. The size correction (after Kumagai and Oba) uses a static permittivity of 6.0 to 7.1 by axis. Of the nine sites that O has, only three were calculated.", "The band edges are HSE06's, by our DFT code, 3.2 eV apart. Aligned by the mean electrostatic potential, HSE06's valence-band top lies 0.89 eV below r²SCAN's, and its conduction-band bottom 0.41 eV above r²SCAN's, whose gap is 1.90 eV with the supercell's settings. Unless it is said below, a deep level stays put while those edges move, so its depth changes by that edge's shift.", "The defect's levels aren't settled, since at a charge of +2 and +1 a run didn't finish or didn't settle.", "The study goes on without counting those runs of the defect, so none of the numbers below is settled. That leaves no calculated state at a charge of +2 and +1, though one there may be stable. It may lie far lower, so any formation energy below may be far too high, and any charge beyond those that were calculated is a guess. The states that are counted give no level in the gap.", "At a charge of 0, its nearest N (at first 1.22 Å away) moves by under 0.05 Å on average.", "Formation energy, not settled: 1.27 eV with the Fermi level in mid-gap (1.27 eV at the valence-band top and 1.27 eV at the conduction-band bottom), with a chemical potential, counted from the element at 0 K, of −0.02 eV for O, in equilibrium with N₂ gas at 1000 K and 1 bar, solid KNO₃ from the Materials Project and solid CeO₂ from the Materials Project. By these energies the crystal can't form from N₂ and O₂ at 1000 K and 1 bar (−1.03 eV for N and −1.10 eV for O), so the growth that needs the least of those gases is taken, whether or not it is the best.", "At a charge of +2 and +1 at least one starting structure didn't settle, or rearranged the whole cell, and is left out. It didn't settle on every site, so a lower one may have been missed. Much of the conduction-band bottom lies on Ce, whose 4f levels r²SCAN misplaces, so the defect's levels are less sure than usual. No run was made at a negative charge, since the search stops where PBEsol shows no level of the defect's own for more electrons, so such a state isn't ruled out."]}, "run_times": {"this_property": ["Our DFT code, r²SCAN single point (54 atoms, 18 k-points): 12 s on 16 vCPUs (AMD EPYC).", "Our DFT code, HSE06 single point with band energies (54 atoms, 18 k-points, bands at 3 k-points): 4.3 min on 32 vCPUs (AMD EPYC).", "Our DFT code, r²SCAN single point with band energies (54 atoms, 32 k-points, bands at 4 k-points): 19 s on 16 vCPUs (AMD EPYC).", "Our DFT code, r²SCAN DFPT Γ-point phonons, permittivity and Born charges with their ground state (54 atoms, 24 k-points, 32-point k-mesh for the field's response in a reduced basis): 2.4 h on 16 vCPUs (Intel Xeon).", "Its runs, timed or not, include those on the perfect crystal, and any on an element, but not those behind its hull of competing phases."]}}